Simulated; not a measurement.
{"formula": "Sr2AlWO6", "space_group": "I4/mmm", "property": "magnetic ground state among collinear orders", "method": {"name": "r²SCAN+U (U = 3 eV on W)", "program": "dft", "known_error": "On oxides and halides with a U in our tests, it told rightly whether a magnet has a net moment or is an antiferromagnet in 158 of 184, missed measured ordered moments by 0.3 μB on average, and gave an order to 10 of 11 that really have none. Its competing phases and elements may have used one too. Put on one zero, their energies agreed within 0.13 meV per atom in nine of ten, but about one magnetic run in fifty ended in another state."}, "notes": ["The moments are spins alone, and a site's is that within a sphere whose radius is about 0.4 of its atom's shortest bond. That holds only a third to three quarters of a 4d or 5d ion's spin.", "A label such as O2 counts that element's sites, in the structure's order.", "The values with spin–orbit coupling rest on a further run, with no atom moved and the spins started along c. All the others leave it out.", "The gap in r²SCAN+U may be too narrow, but a U on Mo or W can also open a gap in a crystal that is really a metal.", "The magnetic orders were compared without spin–orbit coupling, which is strong on W, and can change which is lowest.", "A U can give moments to a compound with one d electron that really has none, as it does the metal SrVO₃, and VO₂, whose ions really pair."], "caution": "Some of these results are doubtful; see the notes after them.", "values": {"magnetic_order": "antiferromagnetic", "kind_of_order_is_decided_in_this_method": true, "net_moment_μB_per_formula_unit": 0.0, "site_moments_μB": {"W": [0.41, -0.41], "O2": [0.03, -0.03]}, "with_spin_orbit": {"sizes_of_spin_moments_μB": {"W": 0.39}}, "without_it_on_the_same_k_points": {"sizes_of_spin_moments_μB": {"W": 0.41}}, "list_of_orders": [{"order": "the ground state's order (spins opposed in half of the W–W pairs at 5.47 Å and all at 5.54 Å)", "energy_meV_per_magnetic_atom": -25}, {"order": "spins opposed in half of the W–W pairs at 5.47 Å and half at 5.54 Å", "energy_meV_per_magnetic_atom": -12.3}, {"order": "parallel spins", "energy_meV_per_magnetic_atom": 0}, {"order": "spins opposed in all of the W–W pairs at 5.47 Å and none at 5.54 Å", "energy_meV_per_magnetic_atom": 0.5}]}, "structure": {"cell": {"a": 5.54, "c": 7.626}, "sites": [["Sr", "4d", 0, 0.5, 0.25], ["Al", "2a", 0, 0, 0], ["W", "2b", 0, 0, 0.5], ["O", "4e", 0, 0, 0.2503], ["O", "8h", 0.2437, 0.2437, 0]], "relaxed_in": "r²SCAN+U (U = 3 eV on W)", "starting_structure": "a calculated one, made by putting other elements into a structure from the Materials Project or the Crystallography Open Database and relaxing it with the learned potential PET-OMat"}, "ground_state": {"method": "r²SCAN+U", "program": "dft", "energy_above_hull_meV_per_atom": 15}, "notes_on_the_results": {"notes": ["By their coarse meshes of k-points, the list's energies can be several meV off.", "The crystal's relaxation began in space group C2/m with 10 atoms in the primitive cell, and ended within 0.03 Å of the higher symmetry of space group I4/mmm.", "The lowest calculated mixture of competing phases rests on the fitted energy of W, with which that metal's compounds are usually off by 0.1 eV for each of its atoms, and seldom by over 0.3. Alloys and other metal-rich compounds of W are left out in r²SCAN+U, and one of them might lower the mixture.", "Spins are opposed in half of the W–W pairs at 5.47 Å and in all at 5.54 Å. The spins form alternating (110) layers, 3.9 Å apart.", "This is the lowest state found from seven collinear starts. The list's distances and energies, per W, are from rougher runs with fewer k-points, on the structure relaxed from parallel spins. With the two compared states relaxed and with the full k-points, this state lies 25 meV per W below parallel spins. The list leaves out the state without moments, which lies at +504.", "The electrons with a U may settle in several states, and this is the lowest that a search found in this cell."]}}